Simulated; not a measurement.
{"formula": "Ti7Co6", "space_group": "R-3m", "property": "magnetic moments under pressure", "method": {"name": "r²SCAN, from cells of slightly less and more volume with the shape and atoms relaxed, at 0 K", "program": "dft", "known_error": "In our tests of r²SCAN on three strongly magnetic metals, the net moment's fall with pressure was within 12% of the measured one in two of them, but three times too small in YFe₂, and in 29 crystals whose d ln m/d ln V was 1 or more, another meta-GGA found no magnetic order in half, and typically differed by a factor of two in the rest."}, "notes": ["The remaining notes are on the crystal's structure and ground state.", "r²SCAN puts the magnetic metals Cr, Fe and Co too low in energy beside many of their compounds, so one that has been made can seem unstable, most of all where that element is among its competing phases."], "caution": "The crystal's structure or ground state is in some doubt; see the notes after the results.", "values": {"log_moment_slope_with_log_volume": 11.1, "hydrostatic_bulk_modulus_GPa": 159}, "structure": {"cell": {"a": 4.916, "c": 24.657}, "sites": [["Ti", "3a", 0, 0, 0], ["Ti", "6c", 0, 0, 0.167], ["Ti", "6c", 0, 0, 0.3423], ["Ti", "6c", 0, 0, 0.4472], ["Co", "18h", 0.1642, 0.8358, 0.7448]], "relaxed_in": "r²SCAN", "starting_structure": "a calculated one from the Open Quantum Materials Database"}, "ground_state": {"method": "r²SCAN", "program": "dft", "energy_above_hull_meV_per_atom": 157, "magnetic_order": "antiferromagnetic", "kind_of_order_is_decided_in_this_method": false}, "notes_on_the_results": {"notes": ["With 2% less and more volume (steps of 0.02 in ln V), and the shape and atoms relaxed, in the same magnetic order, the pressure changes by +3.35 and −3.01 GPa, which is a bulk modulus of 159 GPa. Each 1% of volume changes a by 0.32% and c by 0.37%.", "The integral of the spin density's size, which is 0.36 μB per atom, changes by −22.04% when squeezed and by +22.19% when stretched, so d ln m/d ln V is 11.06.", "The remaining notes are on the crystal's structure and ground state.", "The magnetic order is undecided, since the lowest states are too close to rank with confidence. DFT often gives a metal weak moments that the real one lacks, so this one's may not be real."]}, "run_times": {"this_property": ["r²SCAN relaxation in a fixed cell, 7 runs (26 atoms, 256 k-points, spin-polarised): from 90 s (5 steps) to 3.2 min (3 steps) on 16 vCPUs, summing to 16 min."]}}